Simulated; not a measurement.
{"formula": "C6H4ClNO3", "space_group": "P2_1/c", "property": "band gap", "method": {"name": "HSE06, without phonons or spin–orbit coupling, but for the values that name the coupling", "program": "dft", "known_error": ""}, "notes": ["HSE06's band edges were sought on its k-mesh, at points where the ground state's bands lie at or near their edges, and where its own levels pointed to a narrower gap. So a place that symmetry doesn't fix is usually taken from those bands, and is only rough.", "Coordinates of k are in the reciprocal axes of the conventional cell."], "values": {"band_gap_eV": 3.84, "gap_type": "indirect", "valence_top_at": "Γ", "conduction_bottom_at": "zone-boundary point k = (0.5, 0.5, 0)", "least_direct_gap_eV": 4.1, "least_direct_gap_at": "near k = (0.5, 0.36, 0)", "band_gap_with_spin_orbit_eV": 3.84}, "structure": {"cell": {"a": 5.239, "b": 10.604, "c": 11.501, "beta": 101.56}, "sites": [["C", "4e", 0.0571, 0.189, 0.0525], ["C", "4e", 0.0621, 0.6435, 0.8221], ["C", "4e", 0.0759, 0.1838, 0.5963], ["C", "4e", 0.2262, 0.7274, 0.7769], ["C", "4e", 0.249, 0.6513, 0.3194], ["C", "4e", 0.3781, 0.6792, 0.6916], ["H", "4e", 0.0506, 0.5465, 0.7922], ["H", "4e", 0.1376, 0.5227, 0.4329], ["H", "4e", 0.3741, 0.2253, 0.9012], ["H", "4e", 0.3779, 0.5816, 0.2935], ["O", "4e", 0.1756, 0.1454, 0.9774], ["O", "4e", 0.3713, 0.5689, 0.6609], ["O", "4e", 0.4784, 0.2339, 0.3479], ["N", "4e", 0.1129, 0.614, 0.4009], ["Cl", "4e", 0.2765, 0.0825, 0.5402]], "relaxed_in": "r²SCAN+rVV10", "starting_structure": "a measured one from the Crystallography Open Database"}, "ground_state": {"method": "r²SCAN+rVV10", "program": "dft", "energy_above_hull_meV_per_atom": 218, "band_gap_eV": 3.05, "magnetic_order": "none"}, "notes_on_the_results": {"notes": ["Spin–orbit coupling doesn't change the gap in r²SCAN on this structure, and so is taken not to change HSE06's.", "The remaining notes are on the crystal's structure and ground state.", "Its volume ends 7% smaller than in the measured structure from which it began. The calculation leaves out thermal and zero-point expansion."]}, "run_times": {"this_property": ["HSE06 single point with band energies (60 atoms, 12 k-points, bands at 7 k-points): 30 s on 32 vCPUs (Intel Xeon).", "r²SCAN single point, 2 runs (60 atoms): 5 s (20 k-points) and 14 s (72 k-points) on 16 vCPUs (AMD EPYC).", "r²SCAN single point with band energies, 3 runs (60 atoms, 20 k-points): from 11 s (bands at 36 k-points) to 24 s (bands at 69 k-points) on 16 vCPUs, summing to 49 s.", "r²SCAN+SOC single point with band energies (60 atoms, 20 k-points, with a search for the band edges over many further k-points): 21 s on 16 vCPUs (AMD EPYC).", "Together these used 40 vCPU-minutes.", "Of these, the runs added for a study of the band edges with spin–orbit coupling (methods run: r²SCAN, r²SCAN+SOC) used 24 vCPU-minutes.", "A calculation may also rest on runs that weren't added for it."]}}